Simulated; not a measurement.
{"formula": "Ba3YbNb2O9", "space_group": "P-3m1", "property": "plasma frequency and Fermi velocity", "method": {"name": "r²SCAN", "program": "The DFT code and BoltzTraP2 26.3.1", "known_error": "In our tests on 28 metals, its plasma frequencies missed the measured ones by 13% in the median and were mostly too high, most of all in the magnets Fe and FeSn, at 1.7 and 2.6 times the measured."}, "notes": ["BoltzTraP2 interpolated the bands from 306 irreducible k-points. The sums over the Fermi surface are at 300 K, without spin–orbit coupling. The plasma frequency is Drude's, unscreened. All electrons are taken to have one mean free path λ, which isn't calculated. Correlations that make electrons heavier are left out.", "These are the figures of the magnetic order that is given, and can change much with that order.", "The remaining notes are on the crystal's structure and ground state.", "r²SCAN binds trivalent Yb too weakly, by about 0.6 eV for each Yb atom beyond its usual error, and divalent YbCl₂ by 0.4, in our tests against measurement. It also puts Yb's filled 4f levels too high, which narrows the gap of a compound of divalent Yb or closes it.", "r²SCAN can give a metal moments that are too large, or that the real one lacks, and can choose the wrong order."], "caution": "The crystal's structure or ground state is in some doubt; see the notes after the results.", "values": {"plasma_frequency_eV": 1.19, "rms_fermi_velocity_1e5_m_per_s": 1.25, "resistivity_times_mean_free_path_1e-16_ohm_m2": 60.4, "lowest_plasma_frequency_eV": 1.16, "highest_plasma_frequency_eV": 1.21, "resistivity_times_mean_free_path_along_best_axis_1e-16_ohm_m2": 58.2, "resistivity_times_mean_free_path_along_worst_axis_1e-16_ohm_m2": 65.3, "spin_polarisation_of_current_percent": -52}, "structure": {"cell": {"a": 5.91, "c": 7.263}, "sites": [["Ba", "1a", 0, 0, 0], ["Ba", "2d", "1/3", "2/3", 0.3292], ["Yb", "1b", 0, 0, 0.5], ["Nb", "2d", "1/3", "2/3", 0.8324], ["O", "3e", 0.5, 0, 0], ["O", "6i", 0.1758, 0.8242, 0.683]], "relaxed_in": "r²SCAN", "starting_structure": "a guess, made by putting other elements into another crystal's structure, and relaxing or resizing it with learned potentials"}, "ground_state": {"method": "r²SCAN", "program": "dft", "energy_above_hull_meV_per_atom": 0, "magnetic_order": "ferrimagnetic", "kind_of_order_is_decided_in_this_method": false}, "notes_on_the_results": {"notes": ["The plasma frequency is 1.21 eV in the ab plane and 1.16 along c, with a root mean square of 1.19.", "The resistivity times λ is 58.2 × 10⁻¹⁶ Ω m² in the ab plane and 65.3 along c, with a harmonic mean of 60.4.", "The mean plasma frequency is 0.59 eV for the majority spin and 1.04 eV for the minority spin, which add in squares. In these sums the two spins have 0.05 and 0.46 states per eV and atom, with root-mean-square velocities of 1.88 and 1.15 × 10⁵ m/s. With one relaxation time, the current's spin polarisation is 52%, in favour of the minority spin.", "The remaining notes are on the crystal's structure and ground state.", "With an open 4f shell on Yb, the crystal may really have a gap: in our tests r²SCAN left none in NaYbS₂, to which HSE06 gave 2.2 eV."]}, "run_times": {"this_property": ["r²SCAN single point with band energies, 5 runs (15 atoms, 576 k-points, spin-polarised): from 26 s (bands at 55 k-points) to 2.1 min (bands at 320 k-points) on 16 vCPUs (Intel Xeon), summing to 4.8 min.", "BoltzTraP2, band interpolation and Boltzmann transport, 3 runs (15 atoms, 9 bands): from 4 s (55 irreducible k-points) to 4 s (306 irreducible k-points) on 4 vCPUs (AMD EPYC), summing to 12 s.", "Together these used 77 vCPU-minutes."]}}